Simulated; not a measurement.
{"formula": "CeIr2Si", "space_group": "I4_1/amd", "property": "surface energy and work function", "of": {"face": "(0 0 1)", "termination": "Ir, with Ce at 0.99 Å beneath it as cut"}, "method": {"name": "r²SCAN on a slab", "program": "dft", "known_error": "In our r²SCAN tests on four faces of Fe and Ni, work functions were 0.25 to 1.0 eV too low, and Fe's mean surface energy matched measurement; other magnets' are untested."}, "notes": ["The slab was started in the crystal's magnetic order, and no other was tried at the face.", "Its f electrons can settle in other orbitals than the crystal's, which isn't checked directly. In our tests that moved a metal's surface energy by about 0.1 J/m², and made an oxide's far too high.", "The surface stress is rough: in our test on one face of a metal, it went from 0.8 to 1.9 N/m with the mesh and the thickness.", "The moments are sizes, for each element's outermost atoms, however deep those lie. Each is within a sphere whose radius is about 0.4 of its atom's shortest bond, so a change in that bond at the face changes the value by that alone.", "The cut breaks 24.2 Ce–Ir (3.30 Å) and 12.1 Ir–Ir (2.59 Å) bonds per nm², for the two new faces together.", "The slab is bare and stoichiometric. A learned potential (PET-OMat) chose its cut and starting positions, from which r²SCAN relaxed it. A reconstruction may have been missed, and no other thickness was tried.", "The values leave out spin–orbit coupling.", "The remaining notes are on the crystal's structure and ground state.", "r²SCAN leaves the 4f electron of trivalent Ce at the Fermi level, which can make an insulator a metal. A partly filled 4f shell has several states in r²SCAN, and a calculation can end in one that is up to 0.1 eV per atom above the lowest.", "r²SCAN can give a metal moments that are too large, or that the real one lacks, and can choose the wrong order."], "caution": "The crystal's structure or ground state is in some doubt; see the notes after the results.", "values": {"surface_energy_J_per_m2": 1.6, "work_function_eV": 3.76, "tensile_surface_stress_averaged_over_directions_N_per_m": 1.9, "outer_atoms_move_out_from_slab_middle_A": {"Ir": -0.14}, "moment_within_spheres_of_topmost_atoms_μB": {"Ce": 0.83}, "their_moment_within_spheres_in_the_crystal_μB": {"Ce": 0.72}}, "structure": {"origin_choice": 2, "cell": {"a": 4.064, "c": 35.598}, "sites": [["Ce", "8e", 0, 0.25, 0.0504], ["Ir", "4a", 0, 0.75, 0.125], ["Ir", "4b", 0, 0.25, 0.375], ["Ir", "8e", 0, 0.25, 0.2274], ["Si", "8e", 0, 0.25, 0.1609]], "relaxed_in": "r²SCAN", "starting_structure": "a measured one from the Crystallography Open Database", "slab": {"atoms": 16, "thickness_A": 17.8, "surface_cell": {"a": 4.06, "b": 4.06, "gamma": 90.0}}}, "ground_state": {"method": "r²SCAN", "program": "dft", "energy_above_hull_meV_per_atom": 0, "magnetic_order": "antiferromagnetic", "kind_of_order_is_decided_in_this_method": false}, "notes_on_the_results": {"notes": ["The remaining notes are on the crystal's structure and ground state.", "The magnetic order is undecided, since the lowest states are too close to rank with confidence."]}, "run_times": {"this_property": ["The learned potential PET-OMat, first guess at the structure, which DFT may not use (16 atoms): 13 s on 4 vCPUs (Intel Xeon).", "The learned potential PET-OMat, screening and relaxations of candidate slabs, 3 runs (at most 96 atoms): from 69 s (1 face) to 3.1 min (12 faces) on 16 vCPUs (AMD EPYC), summing to 6.2 min.", "r²SCAN relaxation in a fixed cell, 3 runs (spin-polarised, cell with vacuum): from 33 s (16 atoms, 81 k-points, 5 steps) to 36 min (48 atoms, 18 k-points, 10 steps) on 16 vCPUs, summing to 51 min.", "r²SCAN single point, 6 runs (spin-polarised): from 2.0 min (16 atoms, 196 k-points, cell with vacuum) to 18 min (48 atoms, 42 k-points, cell with vacuum) on 16 vCPUs (Intel Xeon), summing to 51 min.", "Together these used 29 vCPU-hours.", "These runs were for 3 cuts of its faces together."]}}